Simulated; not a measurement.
{"what": "Modifying a surface, as before an etch: added HCl, on bare InP(110)", "coverage": "1 HCl molecule in the cell, which is 0.7 per nm², or 1/6 for each (1×1) cell of the unreconstructed face", "series": "The coverage changes, through 1, 3, 6, 9 and 12 in the cell.", "method": "Plane-wave PAW DFT in our DFT code, with a smooth cutoff centred on 570 eV, a Γ-centred 3×3 mesh, a dipole correction, and Gaussian smearing of 0.02 eV, extrapolated to zero. Slabs and gases were relaxed in r²SCAN+rVV10. RPBE, rev-vdW-DF2 and HSE06 are single points on the r²SCAN+rVV10 structures and lattice, and of those only rev-vdW-DF2 has dispersion. The cell keeps the untreated lattice, so a modified layer can be strained. Energies have no zero-point, thermal or spin–orbit terms, and none is a barrier. Each slab's energy had a search for lower electronic states, spin-polarised ones included (a lighter one in HSE06). Each gas is the lowest of a few shapes, in each functional's own lowest spin, which needn't be the measured ground state.", "starting_surface": "In₃₀P₃₀, over 147.0 Å². The slab was cut from the bulk crystal, with 5 atomic layers and a bare, relaxed back. The lowest 2 are held.", "search": "Basin hopping with short anneals, on the learned potentials PET-MAD-XS and PET-MAD-S (1.6), which have no spin, tried 4,620 structures, with the added atoms on the surface, in its bonds and beneath it. The lowest structures on like materials and with other added elements were also tried here, first on a learned potential. The surface's own atoms could move, but none was added or lost. A structure didn't count if a molecule had come off (but for a hydride that hydrogen bonds hold), if two like added atoms had bonded, if one lay among the held atoms, or if it stood over 6 Å above the starting top. DFT calculated 12 of them and relaxed 6, with PET-MAD-S choosing the optimiser's steps. The lowest in this cell needn't be the real surface's form, nor one that it can reach.", "known_errors": "This kind's check against measurements passed for structures, and missed for energies and levels. In r²SCAN+rVV10, 25 bond lengths of adatoms on metals, Si and Ge were off by a mean 1.3% (0.03 Å), and the commonest site was right in all 30 layers, though for I on Ni(100) the lowest structure was a rebuilt one, and not the measured overlayer. It overbound H, O, Cl and I on metals by a mean 12% of the bond to the free atom (0.41 eV in 14 cases, against a mark of 8%), and by 28% in the four with a halogen. On those 14, rev-vdW-DF2 erred by 12% and RPBE by 5%. They take the lowest calculated coverage, which can be below the measured one. In r²SCAN+rVV10, eight changes of a work function, ionisation energy or electron affinity were off by a mean 38% (0.51 eV, against a mark of 25%), and 11 of 12 measured signs were right. The largest error was 87% (2.6 eV), for O on diamond, where the search found a rebuilt layer that the real surface needn't have. No binding energy was checked on a semiconductor. Against nine measured enthalpies of reactions among main-group gases, the bare electronic energies were off by a mean 2% (0.16 eV) in r²SCAN+rVV10, 8% in RPBE, 5% in rev-vdW-DF2 and 2% in HSE06. Against four of tungsten's fluorides, which also lack spin–orbit coupling, r²SCAN+rVV10 overbound by a mean 7% (0.9 eV). Removal energies haven't been checked against measurements, and aren't etch rates. They can jump by several eV between coverages, with how well the hole heals. Of about 1,600 whose remaining atoms another calculation also reached, a fifth were over 10% lower with the rest in its lowest known form. RPBE's removal energies can be far below the others'. In one test each on Si, TiN and HfO₂, relaxing the slabs in RPBE at its own volume raised them by 1, 5 and 19% (up to 0.65 eV), which closed under a fifth of that difference. A second search, twice as hard and from another seed, ended over 0.05 eV a cell above or below the first in 3 of 78 plain overlayers, and in 33 of 76 rebuilt layers. Those 33 differed by a median 3% of the mean reaction energy (0.04 eV), and four by over 10%. On the same structures and one k-point, VASP differed from our DFT code by a mean 0.7% in both 173 reaction energies (0.01 eV) and 100 removal energies (0.03 eV).", "lowest_structure_in_r²SCAN+rVV10": "The added atoms lie on the surface, and break none of its back bonds. Still whole: 0 of the 1 HCl.", "reaction_energies_eV (negative is downhill)": [{"reaction": "HCl(g) → HCl(surface, split or whole)", "mean_from_the_starting_surface": {"r²SCAN+rVV10": -1.53, "RPBE": -1.0, "rev-vdW-DF2": -1.36, "HSE06": -1.3}, "methods_on_its_sign": "they agree"}], "taking_off_an_atom": {"about": "The energy to take one atom of the surface into the gas, alone or with ligands from within 5 Å. PET-MAD-S ranked up to 12 unlike atoms that have enough within that reach, mostly with only their own and the nearest others, and DFT relaxed what the easiest of those left behind. That had no further search, so each value is an upper bound on its reaction's energy in this cell. A lone atom was taken from a modified site. Bonds and moves are net changes, since a like atom can drop into the hole. Only these products were tried.", "from_this_surface": [{"leaves_as": "InCl(g)", "its_unpaired_electrons_in_r²SCAN+rVV10": 0, "energy_eV": {"r²SCAN+rVV10": 2.95, "RPBE": 1.57, "rev-vdW-DF2": 2.2, "HSE06": 2.53}, "methods_on_the_sign": "they agree", "bonds_cut": {"In–P": 3}, "net_bonds_gained_by_the_rest": {"P–P": 1}, "its_ligands": "It had 1 of its 1 ligand already.", "atoms_tried": 4, "largest_move_of_the_rest_Å": 1.67}], "from_the_starting_surface": [{"leaves_as": "In(g)", "its_unpaired_electrons_in_r²SCAN+rVV10": 1, "energy_eV": {"r²SCAN+rVV10": 5.54, "RPBE": 4.17, "rev-vdW-DF2": 4.62, "HSE06": 5.3}, "methods_on_the_sign": "they agree", "bonds_cut": {"In–P": 3}, "net_bonds_gained_by_the_rest": {"P–P": 2, "In–P": -2}, "atoms_tried": 2, "largest_move_of_the_rest_Å": 1.55, "with_the_rest_in_its_lowest_known_form": {"about": "Another calculation reached a lower structure of the remaining atoms, by taking InO off the surface with added O (1 in the cell). Getting there from this one may take several hops, which weren't calculated.", "energy_eV": {"r²SCAN+rVV10": 5.02, "RPBE": 3.9, "rev-vdW-DF2": 4.41, "HSE06": 4.75}}}]}, "the_modified_layer": {"about": "All in r²SCAN+rVV10, as means over each group. For the surface's own atoms, two numbers are the values before and after the modification. Bonds are judged by distance. A back bond joins two of the starting surface's atoms, other than H and terminal groups, and counts as broken once it's 25% longer or another atom has gone into it. ICOHP (more negative for a stronger covalent bond, and not a bond energy) and the bond order ICOBI come from our DFT code's own, still provisional projection, and compare only between bonds of the same elements. Bader's charges are left out where their basins are in doubt. Löwdin's depend on the projection, and show only trends.", "added_atoms": [{"atoms": "1 Cl, bonded to 1 In", "height_over_those_Å": 1.9, "Bader_charge_e": -0.64, "Löwdin_charge_e": -0.36, "Cl–In": {"length_Å": 2.378, "ICOHP_eV": -5.32, "ICOBI": 0.8}}, {"atoms": "1 H, bonded to 1 P", "height_over_those_Å": 1.11, "Bader_charge_e": -0.48, "Löwdin_charge_e": 0.07, "H–P": {"length_Å": 1.417, "ICOHP_eV": -6.45, "ICOBI": 0.96}}], "lowest_and_highest_added_atom_over_the_starting_top_Å": [0.73, 1.66], "mean_distance_to_the_nearest_like_added_atom_Å": {"Cl": 11.77, "H": 11.77}, "the_surface's_atoms": [{"atoms": "1 In, bonded to 1 Cl of the added atoms", "rise_Å": 0.41, "Bader_charge_e": [0.87, 1.14], "change_of_Löwdin_charge_e": 0.04, "back_bonds_an_atom": {"before": 3.0, "kept": 3.0}, "kept_back_bonds": {"to": "P", "length_Å": [2.512, 2.568], "ICOHP_eV": [-4.89, -4.31], "ICOBI": [0.911, 0.752]}}, {"atoms": "1 P, bonded to 1 H of the added atoms", "rise_Å": -0.38, "Bader_charge_e": [-0.82, -0.15], "change_of_Löwdin_charge_e": 0.18, "back_bonds_an_atom": {"before": 3.0, "kept": 3.0}, "kept_back_bonds": {"to": "In", "length_Å": [2.528, 2.58], "ICOHP_eV": [-4.8, -4.25], "ICOBI": [0.915, 0.745]}}], "broken_back_bonds_in_the_cell": 0}, "levels_eV": {"about": "The edges are the highest filled and lowest empty levels on the mesh, from the vacuum over the top face. The whole slab's are often states of its untreated back, so the upper half's take only levels with a third or more of their weight above about the starting slab's middle, and can jump by 1 eV or more as a level crosses that share. They are a thin slab's, which may be surface states, and aren't the bulk's ionisation energy or electron affinity.", "edges": {"r²SCAN+rVV10": {"before": {"whole_slab": [-5.41, -4.01], "upper_half": [-5.41, -4.01]}, "after": {"whole_slab": [-5.71, -4.24], "upper_half": [-5.71, -4.24]}}, "HSE06": {"before": {"whole_slab": [-5.6, -3.83], "upper_half": [-5.6, -3.83]}, "after": {"whole_slab": [-5.92, -4.08], "upper_half": [-5.92, -4.08]}}}, "rise_of_the_vacuum_level_over_the_held_atoms'_potential": {"r²SCAN+rVV10": 0.29, "RPBE": 0.3, "rev-vdW-DF2": 0.29, "HSE06": 0.31}}, "other_structures": {"others_that_r²SCAN+rVV10_relaxed_to_within_0.01_to_0.2_eV_a_cell": 2, "some_with_other_sites_or_bonds (which needn't be the next lowest)": [{"r²SCAN+rVV10_energy_above_this_one_eV_a_cell": 0.36, "added_atoms": "1 Cl bonded to 2 In; 1 H bonded to 1 P. Broken bonds of the surface's own: 0."}, {"r²SCAN+rVV10_energy_above_this_one_eV_a_cell": 0.46, "added_atoms": "1 Cl bonded to 1 In; 1 H bonded to 1 P, with at least one of those over 0.6 Å above it. Broken bonds of the surface's own: 0."}]}, "structure": {"about": "Relaxed in r²SCAN+rVV10, in Cartesian Å, and without its 36 deepest atoms.", "cell": [[12.486, 0.0, 0.0], [0.0, 11.772, 0.0], [0.0, 0.0, 28.0]], "added": ["Cl 4.22 10.42 12.44", "H 6.36 2.23 11.51"], "others": ["P 2.07 1.71 10.82", "P 10.43 1.69 10.81", "P 6.26 7.54 10.81", "P 2.06 7.55 10.79", "P 10.42 7.53 10.76", "In 3.94 0.05 10.54", "P 6.22 1.36 10.40", "In 0.03 0.43 10.18", "In 4.16 6.34 10.16", "In 8.32 6.31 10.11", "In 8.51 0.32 10.11", "In 0.01 6.28 10.11", "In 6.20 8.81 8.58", "In 2.10 2.88 8.56", "In 2.09 8.81 8.55", "In 10.43 8.80 8.54", "In 10.42 2.93 8.53", "P 0.01 10.31 8.50", "P 4.14 4.43 8.49", "P 4.15 10.32 8.48", "P 8.34 4.41 8.46", "P 0.02 4.38 8.46", "P 8.33 10.25 8.44", "In 6.23 3.00 8.41"]}, "run_times": ["r²SCAN+rVV10 relaxation of the starting surface in our DFT code, with other functionals' single points (60 atoms): 1,436 s on 16 vCPUs (AMD EPYC 9755).", "r²SCAN+rVV10 relaxations of a gas in our DFT code, with other functionals' single points, 3 runs (1 to 2 atoms): 121 to 690 s each on 8 vCPUs (AMD EPYC).", "relaxations with the treatment undone, on the learned potential PET-MAD-S (1.6): 30 s on 16 vCPUs (Intel Xeon 6975P-C).", "r²SCAN+rVV10 relaxations of the surfaces that products leave behind, in our DFT code, with other functionals' single points, 2 runs (59 to 60 atoms): 1,667 to 3,367 s each on 16 vCPUs (AMD EPYC, Intel Xeon).", "HSE06 single points in our DFT code, from r²SCAN+rVV10's states, 2 runs (59 to 62 atoms): 3,872 to 5,107 s each on 32 vCPUs (AMD EPYC 9755).", "basin hopping on the learned potentials PET-MAD-XS and PET-MAD-S (1.6), 2 runs (62 atoms): 617 to 647 s each on 16 vCPUs (AMD EPYC).", "r²SCAN+rVV10 relaxations of a coverage's candidates in our DFT code, with other functionals' single points (62 atoms): 6,405 s on 16 vCPUs (Intel Xeon).", "relaxations with a learned potential, and not DFT, 2 runs (62 atoms): 1 s each on one shared H100.", "a look for atoms to remove, on the learned potential PET-MAD-S (1.6): 26 s on 16 vCPUs (Intel Xeon)."]}